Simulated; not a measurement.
{"formula": "BaSrAl2", "space_group": "Amm2", "property": "orbital make-up of the electronic states", "method": {"name": "r²SCAN, with Löwdin's projections of the states", "program": "our DFT code", "known_error": "In our tests on 61 crystals, our DFT code and VASP agreed within 0.05 eV on a centre and 1 point on a share nine times in ten, but another choice of orbitals often changes a share by 10 to 60% of itself, and typically moves a centre by 0.1 eV, or by 0.3 for an early metal's d and 0.7 for a metal's p."}, "notes": ["Our DFT code projects the states on free atoms' orbitals, made orthogonal by Löwdin's method, and our own script averages over energy, so counts and shares are approximate.", "A shell's centre is the mean energy of the middle 80% of its filled states, over all its element's atoms, and its marks are the means around their 10% and 90% points. Its count includes its share of the bonds, so a formally empty shell has one too.", "Energies are from the Fermi level, and states are counted down to −17 eV. A shell may have gaps between its marks, so its centre is a mean and needn't be a level. Weight in a distant band can pull a mark far out, and the centre too.", "Densities of states are of both spins, and are converged to about 5%, except beside narrow peaks and in dips. Those at the Fermi level are averaged over about 0.1 eV, so beside a steep edge they take in its tail.", "The rest of the states lies in shells that aren't named, such as most elements' outer s, or in no orbital, as between the atoms. Most metals' empty p shells aren't projected on, so their neighbours' counts and shares take in part of that weight.", "The empty d shells of Ba and Sr are projected on for the shares, and not for the counts.", "The d shells of Ba and Sr are wide enough to take in part of the neighbours' states, so their weight at the Fermi level can be too high.", "These states are calculated without spin–orbit coupling, which would split Ba 5p."], "caution": "The crystal's structure or ground state is in some doubt; see the notes after the results.", "values": {"filled_shells": {"Ba 5p": {"electrons_per_atom": 6.0, "centre_eV": -13.97, "lower_mark_eV": -14.1, "upper_mark_eV": -13.9}, "Al 3p": {"electrons_per_atom": 2.9, "centre_eV": -1.39, "lower_mark_eV": -4.5, "upper_mark_eV": -0.2}}, "states_at_the_fermi_level_per_eV_per_atom": 0.97, "mean_states_per_eV_per_atom_in_ranges_from_the_fermi_level": {"−1.5 to 0 eV": 0.77, "−0.3 to 0 eV": 1.03, "0 to 0.3 eV": 0.91, "0 to 1.5 eV": 0.74}, "shares_at_the_fermi_level_percent": {"Al 3p": 51, "Ba 5d": 22, "Sr 4d": 17, "the rest": 10}, "states_at_the_fermi_level_per_eV_per_atom_of_its_element": {"Ba 5d": 0.87, "Sr 4d": 0.64, "Al 3p": 0.98}}, "structure": {"cell": {"a": 4.606, "b": 5.124, "c": 12.331}, "sites": [["Ba", "2a", 0, 0, 0], ["Sr", "2b", 0.5, 0, 0.2829], ["Al", "2a", 0, 0, 0.701], ["Al", "2b", 0.5, 0, 0.594]], "relaxed_in": "r²SCAN", "starting_structure": "a calculated one from the Alexandria database"}, "ground_state": {"method": "r²SCAN", "program": "our DFT code", "energy_above_hull_meV_per_atom": 69, "magnetic_order": "ferromagnetic", "kind_of_order_is_decided_in_this_method": false}, "notes_on_the_results": {"notes": ["Within 1.5 eV of the Fermi level the density of states, per eV and atom and averaged over about 0.1 eV, is highest (1.04) at −0.20 eV. It stays above half of that from −1.33 to +0.53 eV. Within 1.5 eV of the Fermi level it is lowest (0.46) at +0.70 eV.", "The remaining notes are on the crystal's structure and ground state.", "Another structure of this formula, one from Alexandria in space group Cmcm, lies 54 meV per atom below the crystal.", "The magnetic order is undecided, since no order with opposed spins was tried. DFT often gives a metal weak moments that the real one lacks, so this one's may not be real."]}, "run_times": {"this_property": ["Our DFT code, r²SCAN single point with density of states, 4 runs (4 atoms, 14×14×14 k-mesh for the density of states, spin-polarised): from 41 s (8×8×8 k-mesh) to 2.1 min (1,452 k-points) on 16 vCPUs (Intel Xeon), summing to 5.0 min.", "Of these, the runs added for the analysis of the shells (methods run: r²SCAN) used 46 vCPU-minutes.", "Of these, the runs added for the analysis of the Fermi level (methods run: r²SCAN) used 34 vCPU-minutes.", "A calculation may also rest on runs that weren't added for it."]}}